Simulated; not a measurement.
{"film": "amorphous In–Zn oxide (In:Zn = 1:1)", "defect": "one H in an oxygen vacancy", "method": "Plane-wave PAW DFT in VASP 6.6.1, with the potentials In_d, Ga_d_GW, Zn, O and H, at 450 eV, in a periodic amorphous cell of about 72 metal atoms, made self-consistent at the one k-point (¼, ¼, ¼). Each run begins with a rough one in PBEsol, which in a charged cell gives a BRMIX warning, as it starts from neutral atoms. Every run is a single point at a structure that r²SCAN relaxed in our DFT code, in a cell that a learned potential had quenched. A defect's structure is a minimum from a search about one site. It needn't be the lowest there, nor its charge the stable one. The cell has one defect for about 100 O, and a uniform background cancels any charge. Its O are matched to the perfect film's by the least movement, which also names any vacant site, and a distance from the defect is from the nearest of that site and its H. r²SCAN and LAK are meta-GGAs, and HSE06 is a screened hybrid. A quadrupole coupling, as NMR sees it, is C_Q = eQV_zz/h, where V_zz is the largest principal value in size of the electric field gradient at the nucleus, with the atoms at rest and no spin. η is that tensor's asymmetry, from 0 to 1, and near 1 the sign of C_Q means little. Q is 2.85783 for ²H, −25.58 for ¹⁷O, 772 for ¹¹⁵In, 107 for ⁷¹Ga and 122 for ⁶⁷Zn, in mb (Pyykkö, Mol. Phys. 116, 1328, 2018), the last good to 8%. The cores are frozen, so their polarisation is left out. The atoms described are any H, any hydroxyl's O, the nearest metal to any H on metal and, where electrons are trapped, the nearby metal or pair of metals whose spheres gain most s electrons in r²SCAN. Beside an H, those must also match the metals that hold the electrons in our DFT code. If that leaves no O or no metal, the most changed one is added, which is that within 4 Å whose 1s level the defect moves most, up or down. In, Ga and Zn count as bonded to O within 2.65, 2.35 and 2.5 Å, and to H within 2.45, 2.2 and 2.25, and H to O within 1.3.", "film's_making": "The film is modelled by 7 cubic, periodic and stoichiometric cells of 162 atoms, with no surface and no hydrogen of their own. A learned potential cooled each from a melt, at 10 K/ps from 1,900 to 700 K, at no pressure. 5 more of this film's cells were dropped for beginning to crystallise. r²SCAN relaxed the cells to zero pressure, though a cube keeps a shear stress of about 1 GPa, and aged them: it put a vacancy (neutral, and +2) or a proton at each O, or a hydride beside each metal atom, relaxed, undid that and relaxed again, and kept any form that was over 0.04 eV lower with no O–O or metal–metal bond. A wider search can still find lower ones. A sputtered or ALD film isn't made so, and its structure may differ.", "known_errors": "Against PySCF's r²SCAN with all electrons in 11 small molecules, the gradients at In, Ga and Zn were on average 10 to 12% too small with the usual potentials, and 2 to 4% with semicore ones, which free the next s and p shells. With either they were about 4% too small at O, and 3% too large at H. In four cells of amorphous InGaZnO₄, semicore potentials raised In's by 10%, Ga's by 9% and Zn's by 4%. No value here is corrected for that. In five defects' cells with the usual potentials, a cutoff of 600 eV or four k-points moved an element's in r²SCAN by under 1% on average. No larger cell was tried, and no second code has repeated a film.", "lab_check": "Against seven measured couplings of Zn, Ga and O in crystalline oxides and hydroxides, r²SCAN's median miss was 20%, which misses our bar of 15%, LAK's 20% and HSE06's 18%. r²SCAN's were 20 to 26% too small at three Ga, 43% at the one Zn, and up to 17% too large at three O. With semicore potentials, which we tried afterwards, its median miss was 18%. We found none at In or H, or in a film.", "series": "Quadrupole couplings: single H atoms in oxygen vacancies in amorphous In–Zn oxide (In:Zn = 1:1)", "cell": {"name": "cell 6, site 132", "atoms_with_no_defect": "In36 Zn36 O90", "side_Å": 12.78, "film's_density_g/cm³": 6.32}, "charge": "+1", "hydrogen_is": "H on metal", "metals_about_the_vacant_site_in_the_perfect_film": "InZn3", "atoms_within_4_Å_of_the_defect_or_described_below,_by_their_numbers_in_this_cell,_xyz_in_Å": "the vacant site: 0.30 0.13 -0.17; H 161: 0.00 0.00 0.00; Zn 63: -1.54 0.62 -0.63; In 31: 0.15 -1.56 1.24; Zn 45: 0.58 2.16 0.93; O 109: 0.73 2.66 -1.02; O 140: -0.77 -2.71 -0.42; O 73: -1.93 -1.29 1.70; O 102: -2.19 1.80 0.76; In 8: 3.20 0.13 0.46; O 128: 2.17 -0.83 2.03; Zn 38: 0.32 1.76 -2.77; O 138: 0.08 1.50 2.72; O 134: 2.56 2.05 0.98; O 95: -1.59 1.45 -2.37; O 159: -3.29 -0.38 -0.80; Zn 66: -2.00 1.25 2.63; In 9: -2.86 -2.24 0.10; O 127: 3.61 1.03 -1.42; O 137: 3.53 -1.69 -0.62; O 149: 1.50 0.54 -3.70; Zn 52: 2.79 2.89 -0.96; O 92: 1.18 -3.46 1.33; O 132: 0.11 -1.88 3.43; In 25: 1.18 0.05 3.77", "about_this_form": ["The film doesn't go back once this defect is undone, so its changes include a lasting rearrangement."], "nuclei": [{"nucleus": "²H of atom 161", "is": "an H on metal", "neighbours_(and_how_many_O_each_metal_has)": "Zn at 1.77 Å (3 O), In at 2.00 Å (5 O); nearest O at 2.85 and 2.88 Å", "C_Q_MHz": {"r²SCAN": 0.038, "LAK": 0.039, "HSE06": 0.04}, "η": {"r²SCAN": 0.46, "LAK": 0.47, "HSE06": 0.45}}, {"nucleus": "¹⁷O of atom 134", "is": "the most changed O within 4 Å", "neighbours_(and_how_many_O_each_metal_has)": "Zn at 1.91 Å (4 O), Zn at 1.99 Å (4 O), In at 2.09 Å (5 O), Zn at 2.13 Å (6 O)", "from_the_defect_Å": 3.18, "in_the_perfect_film": "Zn at 1.92 Å (4 O), Zn at 2.00 Å (5 O), In at 2.09 Å (5 O), Zn at 2.16 Å (6 O)", "moved_from_there_Å": 0.06, "in_the_perfect_film_in_r²SCAN": {"C_Q_MHz": -1.87, "η": 0.52}, "C_Q_MHz": {"r²SCAN": 1.67, "LAK": 1.58, "HSE06": 1.74}, "η": {"r²SCAN": 0.89, "LAK": 0.87, "HSE06": 0.94}}, {"nucleus": "⁶⁷Zn of atom 63", "is": "the nearest metal to an H on metal", "neighbours": "O at 1.92, 1.94 and 2.03 Å; H at 1.77 Å; nearest metal Zn at 2.73 Å", "from_the_defect_Å": 1.77, "in_the_perfect_film": "O at 1.96, 1.97, 1.98 and 2.04 Å; nearest metal Zn at 2.66 Å", "moved_from_there_Å": 0.16, "in_the_perfect_film_in_r²SCAN": {"C_Q_MHz": 15.7, "η": 0.24}, "C_Q_MHz": {"r²SCAN": -13.4, "LAK": -13.6, "HSE06": -13.8}, "η": {"r²SCAN": 0.48, "LAK": 0.5, "HSE06": 0.48}}], "other_atoms_within_4_Å": {"columns": "the atom (and its neighbours), its distance from the defect in Å, C_Q in MHz in the perfect film in r²SCAN, the same here in r²SCAN, LAK and HSE06, and η here in r²SCAN", "rows": ["In 31 (5 O and 1 H, was 6 O) 2.00 -110 -132 -131 -140 0.61", "Zn 45 (4 O, was 5 O) 2.32 -17.6 25.8 26.4 26.2 0.75", "O 109 (InZn3) 2.70 -2.66 -2.58 -2.48 -2.62 0.91", "O 140 (In2Zn2) 2.85 -1.64 -1.42 -1.29 -1.49 0.55", "O 73 (In3) 2.88 2.30 2.56 2.36 2.74 0.14", "O 102 (InZn3) 2.93 1.50 -1.44 -1.31 -1.57 0.72", "In 8 (5 O) 2.96 325 246 244 260 0.10", "O 128 (In3Zn) 3.04 3.20 3.49 3.32 3.61 0.28", "Zn 38 (4 O) 3.07 -20.2 -20.5 -20.8 -21.2 0.83", "O 138 (InZn3) 3.11 2.37 2.79 2.75 2.90 0.62", "O 95 (In2Zn2) 3.19 2.73 2.28 2.14 2.41 0.29", "O 159 (InZn3) 3.41 1.87 1.92 1.80 2.01 0.17", "Zn 66 (4 O) 3.54 -30.8 -30.6 -31.0 -32.0 0.44", "In 9 (5 O, was 6 O) 3.63 242 356 353 376 0.09", "O 127 (In3Zn) 3.65 2.66 2.50 2.34 2.64 0.46", "O 137 (In3Zn, was In2Zn) 3.73 3.79 3.09 2.78 3.25 0.16", "O 149 (InZn3) 3.75 1.61 2.07 1.98 2.10 0.42", "Zn 52 (6 O) 3.80 -7.4 8.9 9.1 8.9 0.58", "O 92 (In3Zn) 3.89 -3.05 -2.91 -2.69 -3.10 0.70", "O 132 (In4) 3.92 1.94 -1.98 -1.94 -2.04 0.73", "In 25 (5 O) 3.95 -160 162 160 169 0.85"]}, "run_times": ["r²SCAN ground state, with core levels and field gradients, in VASP, 2 runs (162 atoms): 517 to 779 s each on 16 vCPUs (Intel Xeon).", "LAK ground state, with core levels and field gradients, in VASP (162 atoms): 729 s on 16 vCPUs (Intel Xeon).", "HSE06 ground state, with core levels and field gradients, in VASP (162 atoms): 1,783 s on 16 vCPUs (AMD EPYC)."]}